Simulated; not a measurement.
{"formula": "Fe3Co", "space_group": "P4/mmm", "property": "magnetic ground state among collinear orders", "method": {"name": "r²SCAN", "program": "dft", "known_error": "On metals of V to Ni other than oxides and halides in our tests, it told rightly whether a magnet has a net moment or is an antiferromagnet in 82 of 96, made strong magnets' net moments 14% too large on average, and gave moments to 13 of 22 that have no magnetic order. Its competing phases and elements may have used one too. Put on one zero, their energies agreed within 0.13 meV per atom in nine of ten, but about one magnetic run in fifty ended in another state."}, "notes": ["The moments are spins alone, and a site's is that within a sphere whose radius is about 0.4 of its atom's shortest bond.", "A label such as Fe1 counts that element's sites, in the structure's order.", "Moments that are too large can reverse the polarisation's sign, as they do in iron.", "r²SCAN puts the magnetic metals Cr, Fe and Co too low in energy beside many of their compounds, so one that has been made can seem unstable, most of all where that element is among its competing phases.", "In our tests r²SCAN made most magnetic metals' net moments too large, a few by over half. A weak moment can be several times too large, and even a large one may not be real."], "caution": "Some of these results are doubtful; see the notes after them.", "values": {"magnetic_order": "ferromagnetic", "kind_of_order_is_decided_in_this_method": true, "net_moment_μB_per_formula_unit": 9.77, "magnetisation_T": 2.48, "site_moments_μB": {"Fe1": 2.69, "Fe2": 2.87, "Co": 1.92}, "spin_polarisation_at_fermi_level_percent": -18, "list_of_orders": [{"order": "parallel spins", "energy_meV_per_magnetic_atom": 0}, {"order": "spins opposed in 1/4 of the Fe1–Fe2 pairs at 2.46 Å, 1/3 of the Fe2–Fe2 pairs at 2.84 Å and half of the Co–Fe1 pairs at 2.84 Å", "energy_meV_per_magnetic_atom": 236}, {"order": "spins opposed in half of the Fe1–Fe2 pairs at 2.46 Å, 1/3 of the Fe2–Fe2 pairs at 2.84 Å and none of the Co–Fe1 pairs at 2.84 Å", "energy_meV_per_magnetic_atom": 355}, {"order": "spins opposed in all of the Fe1–Fe2 pairs at 2.46 Å, none of the Fe2–Fe2 pairs at 2.84 Å and all of the Co–Fe1 pairs at 2.84 Å", "energy_meV_per_magnetic_atom": 395}]}, "measured": ["Measured on Fe3Co (phase not stated): saturation magnetisation 2.504 T (298 K).", "Measured on Fe0.75Co0.25 (alloy, Im-3m): saturation moment per atom 2.45 μB (magnetization).", "Measured on Fe3Co (phase not stated): saturation moment per atom 2.5 μB (approximate peak value of Fe-Co alloys near this composition)."], "structure": {"cell": {"a": 4.022, "c": 2.834}, "sites": [["Fe", "1a", 0, 0, 0], ["Fe", "2e", 0, 0.5, 0.5], ["Co", "1c", 0.5, 0.5, 0]], "relaxed_in": "r²SCAN", "starting_structure": "a calculated one from the Materials Project"}, "ground_state": {"method": "r²SCAN", "program": "dft", "energy_above_hull_meV_per_atom": 5}, "notes_on_the_results": {"notes": ["By their coarse meshes of k-points, the list's energies can be several meV off.", "The polarisation is averaged over about 0.1 eV, and is negative since it favours the minority spin.", "This is the lowest state found from 14 collinear starts. The list's distances and energies, per Fe or Co atom, are from rougher runs with fewer k-points, on the structure relaxed from parallel spins. With the two compared states relaxed and with the full k-points, the best other state lies 220 meV per Fe or Co atom higher. The list leaves out further states, from +357 up."]}}